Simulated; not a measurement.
{"formula": "La5Ag4Au", "space_group": "P4/mmm", "property": "optical response and colour of a metal", "method": {"name": "r²SCAN", "program": "dft", "known_error": "In our tests on 21 metals, its reflectance near 633 nm missed the measured one by 4 percentage points in the median, but by 19 to 28 in copper, TiN and AuAl₂, and in an earlier test by 38 in VN."}, "notes": ["The spectrum is that of independent particles, without local fields or spin–orbit coupling. The free electrons' damping isn't calculated, but taken as 0.1 eV. The transitions between bands are smeared by 0.1 eV, and their lifetimes, which would smooth peaks and dips, are left out.", "A reflectance is a flat surface's at normal incidence, and the colour is that of its mirror reflection in daylight. They and ε are means over polarisations. The film is free-standing and has that mean ε, and the sunlight is AM1.5G. The sphere is far smaller than the wavelength, and a value for a range is a mean over photon energy. The dip is the lowest clear local minimum from 390 to 750 nm, and its place is only rough.", "r²SCAN puts the filled d bands of Ag too high, so any transitions from them begin too low, in a true metal by some tenths of an eV. r²SCAN misplaces the f levels of La, so the transitions from or to them are unreliable.", "The lowest plasmon is taken as the first energy at which ε₁ rises through zero with an ε₂ under 2, or under 5 if that zero is sharp. The strongest peak of energy loss can lie far higher. Over 8 eV ε₁ often grazes zero, so the plasmon can be many eV wide, and another zero could have counted. Its energy hasn't been tested against measurement."], "structure": {"cell": {"a": 3.799, "c": 19.13}, "sites": [["La", "1a", 0, 0, 0], ["La", "2g", 0, 0, 0.2014], ["La", "2g", 0, 0, 0.404], ["Ag", "2h", 0.5, 0.5, 0.1006], ["Ag", "2h", 0.5, 0.5, 0.3], ["Au", "1d", 0.5, 0.5, 0.5]], "relaxed_in": "r²SCAN", "starting_structure": "a calculated one from the Alexandria database"}, "values": {"unscreened_plasma_energy_of_free_electrons_eV": 4.85, "least_unscreened_plasma_energy_over_polarisations_eV": 4.52, "polarisation_of_plasmon_and_onset": "none, as they are those of the mean ε", "lowest_plasmon_eV": 10.7, "interband_onset_eV": null, "reflectance_percent": {"450 nm": 46, "550 nm": 58, "633 nm": 51, "650 nm": 52}, "permittivity_at_633_nm": {"ε1": -2.6, "ε2": 13}, "dip_in_reflectance": {"wavelength_nm": 610, "reflectance_percent": 51}, "interband_ε2": {"0.5 eV": 31, "0.75 eV": 27, "1 eV": 22, "1.25 eV": 18, "1.5 eV": 15, "2 eV": 13, "3 eV": 6.3, "5 eV": 6.4}, "plasmonic_quality_−ε1/ε2_at_633_nm": 0.2, "colour_CIELAB": {"L*": 79, "a*": -9, "b*": 10, "C*": 13}, "sunlight_absorbed_by_an_opaque_piece_percent": 41, "daylight_through_a_10_nm_film_percent": 33, "width_of_hyperbolic_range_eV": 0.0, "absorption_of_a_small_sphere_in_water_um2_per_um3": {"400 to 700 nm": 28, "700 to 1350 nm": 7.7}, "mean_interband_ε2_from_800_to_2500_nm": 22}, "ground_state": {"method": "r²SCAN", "program": "dft", "energy_above_hull_meV_per_atom": 19, "magnetic_order": "none"}, "notes_on_the_results": {"notes": ["The free electrons' plasma energy is 4.85 eV (5.0 across c and 4.5 along c). The mean ε₁ first rises through zero at 3.43 eV, but with an ε₂ of 5.8 that is too damped to count as a plasmon. The lowest zero that is sharp, or has little loss, is the plasmon at 10.70 eV.", "Up to 8 eV, the mean ε₂ of the transitions between bands has local peaks of 7.1 at 4.2 eV and 7.2 at 5.2 eV. It is already over 1 at 0.3 eV, the lowest energy that is looked at, so no onset is given. A clear window, in which it stays under 1 just above the plasmon, is looked for only where the plasmon lies under 5 eV.", "Between 0.5 and 5 eV, a small sphere of it in water absorbs with its most prominent peak at 4.56 eV, where its cross-section for each volume is 60 μm² per μm³ and ε is 0.17 + 5.8i. The sphere's plasmon needs ε₁ near −3.5 and a small ε₂.", "From 4.23 eV to 4.41 eV, ε₁ is negative for one polarisation and positive for another. But to count as hyperbolic it has to be larger in size than ε₂ in both, and no such range is 0.05 eV wide. Within that stretch it comes nearest at 4.31 eV, where ε is 0.30 + 7.0i across c and −0.22 + 6.4i along c."]}, "run_times": {"this_property": ["r²SCAN single point with independent-particle optics (10 atoms, 256 k-points, 128-point k-mesh for the optics, 215 bands, k·p interpolation between the k-points): 5.1 min on 4 vCPUs (Intel Xeon)."]}}